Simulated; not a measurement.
{"property": "migration barrier, by several methods", "host": "HfSiO4", "host_structure": "zircon-type", "defect": "interstitial B", "charge": -1, "unpaired_electrons": 0, "definition": "The highest point of the lowest path that was found on which the guest can travel without end in at least one direction, counted from the defect's lowest form (a form is a relaxed local minimum), at a fixed charge and spin. As for diffusion in equilibrium, the path needn't pass through that form, though a guest that starts there has to get out of it first. The guest may take a host atom's site while that atom stays beside it (within 3.3 Å for the lowest form, unless the path has a lower one, and about 4.7 Å on the way, or 0.3 Å more in the larger cell). It leaves out the energy to form the defect, and any trapping at others. That path is r²SCAN's, for travel along [0 1 0]. A rough first look in r²SCAN tried the charges +3, +1 and −1. This one was taken as the lowest of those over part of the gap. It needn't be the stable one at a given Fermi level.", "in_every_method": "The structures are r²SCAN's, in fixed supercells on the host's r²SCAN lattice, and the other methods' values are at those. A method shares the doubts of those that it builds on. There is no zero-point, thermal or spin–orbit term, and the two functionals have no added dispersion term. The values are for supercells with no spin polarisation, and a state with opposite moments on two parts of the defect can be lower. A charged cell has a uniform background, and no correction, which would nearly cancel in a barrier.", "check_against_measurements": "The only measured barriers of interstitials in oxides were of H, Li and He in TiO₂, SnO₂ and In₂O₃. The methods agreed far better with each other than with those. The search can miss a lower form or path, which no later method would mend, and a measured barrier can include trapping or be along a harder direction.", "methods": [{"method": "r²SCAN", "program": "dft", "how": "Plane-wave PAW DFT, on the host's r²SCAN lattice, with the supercell fixed and all atoms free. Forms were relaxed from many starts and joined by climbing-image elastic bands, in r²SCAN at 420 eV, in 96 sites with one mean-value k-point. The search then went on from its low forms and hops in 324 sites with the Γ point. In all it took 126 relaxations and 79 bands in r²SCAN. r²SCAN's barrier is from single points on the deciding structures, at 520 eV with one mean-value k-point. Those runs were made earlier, and aren't among the times below.", "known_error": "It missed 5 measured barriers in oxides by 0.42 eV on average (at worst 1.16 too low).", "barrier_eV": 1.32}, {"method": "HSE06", "program": "dft", "how": "r²SCAN's value, plus the change from r²SCAN to HSE06 in self-consistent single points, in 96 sites at 520 eV with one mean-value k-point.", "known_error": "It missed 5 measured barriers in oxides by 0.44 eV on average (at worst 1.17 too low).", "barrier_eV": 1.34}, {"method": "RPA+ on r²SCAN's orbitals", "program": "dft", "how": "r²SCAN's value, plus the change from r²SCAN to exact exchange with random-phase correlation and a local short-range correction, evaluated once on r²SCAN's orbitals. That is for the whole cell of 96 sites at 500 eV, without the cores' correlation, at the one k-point (½, ½, 0).", "known_error": "It missed 5 measured barriers in oxides by 0.47 eV on average (at worst 1.16 too low). Another k-point moved its change by up to 0.24 eV in a test with a small gap, and by 0.03 or less in four others.", "barrier_eV": 1.24, "each_run_with_its_scf": ["35.1 minutes on 32 vCPUs, with 26 GiB", "31.1 minutes on 32 vCPUs, with 26 GiB"]}, {"method": "RPA+ on HSE06's orbitals", "program": "dft", "how": "HSE06's value, plus the change from HSE06 to exact exchange with random-phase correlation and a local short-range correction, evaluated once on HSE06's orbitals. That is for the whole cell of 96 sites at 500 eV, without the cores' correlation, at the one k-point (½, ½, 0).", "known_error": "It missed 5 measured barriers in oxides by 0.47 eV on average (at worst 1.16 too low). Other k-points moved its change by up to 0.05 eV in five hops in Si and Ge.", "barrier_eV": 1.27, "each_run_with_its_scf": ["41.3 minutes on 32 vCPUs, with 40 GiB", "44.8 minutes on 32 vCPUs, with 40 GiB"]}, {"method": "CCSD(T) embedded in RPA+", "program": "dft", "how": "The value in RPA+ on HSE06's orbitals, plus the change when coupled cluster with singles, doubles and perturbative triples replaces it for 64 electrons on and around 1 B, 2 O, 2 Si and 2 Hf, in the same cell and at the same k-point. It keeps about 8 to 11 virtual natural orbitals for each occupied one, with an MP2 correction for more. The rest of the crystal stays in RPA+.", "known_error": "It missed 5 measured barriers in oxides by 0.46 eV on average (at worst 1.13 too low). A larger region or more virtual orbitals moved it by up to 0.03 eV in five simple closed-shell hops.", "barrier_eV": 1.29, "each_run_with_its_scf_and_rpa": ["86.5 minutes on 32 vCPUs, with 40 GiB", "88.6 minutes on 32 vCPUs, with 40 GiB"]}], "warnings_in_those_runs": {"correlation_precision": "With these settings, the correlated method runs partly below double precision."}, "structures": {"about": "r²SCAN's places in the smaller cell, in Å, of the atoms near the change, at the minimum and then at the saddle, where like atoms are paired by nearness. The saddle needn't lie beside the minimum, so the arrows needn't show a single hop, and an atom's periodic image may be nearer to the guest than the place that is shown. A star marks CCSD(T)'s region.", "unit_cell_ang": [[6.582, 0.0, 0.0], [0.0, 6.582, 0.0], [0.0, 0.0, 5.971]], "supercell_ang": [[-6.582, 6.582, 5.971], [6.582, -6.582, 5.971], [6.582, 6.582, -5.971]], "atoms": ["B* 0.00 0.00 0.00 → -0.05 -1.38 0.04", "O* 0.00 0.06 1.35 → -0.31 0.10 1.01", "O* -0.31 -3.15 0.08 → -0.29 -2.90 0.35", "Si* -1.79 0.01 -0.53 → -1.51 -0.24 -0.41", "Hf* 2.02 0.02 1.03 → 1.79 -0.02 1.13", "Si* 1.65 0.01 -1.68 → 1.85 0.00 -1.83", "Hf* 1.81 -3.26 -0.32 → 1.80 -3.05 -0.30", "O 2.15 1.33 -0.82 → 1.70 1.20 -0.74", "O 2.19 -1.29 -0.82 → 2.49 -1.16 -0.90", "O -1.91 -1.23 -1.57 → -2.10 -1.21 -1.68", "O 1.81 -2.03 1.56 → 2.00 -2.03 1.67", "Si -1.51 -3.23 1.18 → -1.64 -3.21 1.24", "O -1.88 1.26 -1.56 → -1.43 1.13 -1.38", "O -2.72 0.02 0.78 → -2.72 -0.04 0.73", "O 0.48 0.01 -2.84 → 0.58 -0.11 -2.86", "O 0.56 -3.24 -2.21 → 0.52 -3.17 -2.17", "O -1.52 -2.03 2.27 → -1.69 -2.04 2.34", "Hf -1.54 -3.26 -1.83 → -1.61 -3.22 -1.92", "O 1.82 2.08 1.56 → 1.72 2.10 1.56", "Hf -1.51 0.03 2.80 → -1.52 0.05 2.72", "O -0.31 3.20 0.09 → -0.32 3.31 0.11", "O -2.73 -3.25 0.11 → -2.74 -3.28 0.06"]}, "run_times": ["r²SCAN single point, in the DFT code, 2 runs (97 atoms): 12 to 13 s each on 16 vCPUs (AMD EPYC).", "HSE06 single point, in the DFT code, 2 runs (97 atoms): 53 to 55 s each on 16 vCPUs (AMD EPYC).", "RPA+ single point on r²SCAN's orbitals, in the DFT code, 2 runs (97 atoms): 1,865 to 2,110 s each on 32 vCPUs (AMD EPYC).", "RPA+ single point on HSE06's orbitals, in the DFT code, 2 runs (97 atoms): 2,480 to 2,686 s each on 32 vCPUs (AMD EPYC).", "CCSD(T) within RPA+ single point on HSE06's orbitals, in the DFT code, 2 runs (97 atoms): 5,193 to 5,317 s each on 32 vCPUs (AMD EPYC)."]}